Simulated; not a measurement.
{"formula": "Na3Ce2PuS6", "space_group": "C2/m", "property": "magnetic ordering temperature, exchange couplings and magnons", "method": {"name": "r²SCAN linear response, with a classical Monte Carlo", "program": "The DFT code and UppASD 6.0.2", "known_error": "Our tests had too few crystals with such spins to give its error."}, "notes": ["These values belong to the calculated collinear order, which may well not be the real one, and another order would have others.", "Because of the f moments of Ce and Pu, none of the figures below is given as a value.", "The spins are turned slightly, with all the electrons free to relax, and the energy is mapped on E = −Σ J e·e over pairs of unit vectors, so a positive J favours parallel spins.", "The response is on a k-mesh of 48 points, with 252 empty bands and a smearing of 0.05 eV.", "The Curie–Weiss temperature is much rougher than an ordering temperature, and can have the wrong sign where couplings compete.", "The remaining notes are on the crystal's structure and ground state.", "r²SCAN leaves the 4f electron of trivalent Ce at the Fermi level, which can make an insulator a metal. A partly filled 4f shell has several states in r²SCAN, and a calculation can end in one that is up to 0.1 eV per atom above the lowest.", "A partly filled 5f shell has several states in r²SCAN, and a calculation can end in one that is up to 0.1 eV per atom above the lowest, with another gap and another ranking of the magnetic orders.", "r²SCAN puts the filled 5f levels of plutonium too high and the empty ones too low, so the real gap may be much wider than r²SCAN's.", "r²SCAN can choose the wrong magnetic order, or give one to a crystal that really has none."], "caution": "Some of these results are doubtful; see the notes after them.", "structure": {"cell": {"a": 7.188, "b": 12.417, "c": 7.023, "beta": 109.87}, "sites": [["Na", "2a", 0, 0, 0], ["Na", "4g", 0, 0.3336, 0], ["Ce", "4h", 0, 0.1666, 0.5], ["Pu", "2d", 0, 0.5, 0.5], ["S", "4i", 0.2484, 0, 0.7333], ["S", "8j", 0.2424, 0.3357, 0.7338]], "relaxed_in": "r²SCAN", "starting_structure": "a calculated one from the Alexandria database"}, "values": {"neel_temperature_K": null}, "ground_state": {"method": "r²SCAN", "program": "dft", "energy_above_hull_meV_per_atom": 0, "magnetic_order": "antiferromagnetic"}, "notes_on_the_results": {"notes": ["In this calculation it is an insulator, with a gap of 0.42 eV. That is judged on a k-mesh, between whose points so narrow a gap may close. Its spins are Ce 1.00 and Pu 4.98 μB, with what they induce around them. Spin–orbit coupling is left out, and the functional describes the f moments of Ce and Pu badly, so what follows may be far from the truth.", "The chief couplings in meV, each with the first atom's number of such neighbours and how their spins lie: Ce–Ce +0.05 (1 at 4.14 Å, parallel), −0.01 (2 at 4.14 Å, opposed), +0.06 (6 at 7.18 Å, 67% opposed); Ce–Pu +1.50 (2 at 4.14 Å, parallel), +0.93 (1 at 4.14 Å, opposed), +0.02 (2 at 7.03 Å, parallel); Pu–Pu −0.15 (2 at 7.18 Å, parallel), −0.06 (4 at 7.18 Å, opposed).", "All of one atom's couplings add up to: Ce +1.93, Pu +4.09 meV. In such a sum each counts as positive where it favours this order. The model fades them out between 7 and 14 Å, and each sum is of the faded ones, though the chief couplings are given whole. In the model, parallel spins lie 1.4 meV per spin below this order, with the structure held.", "Cooled in UppASD, the model ends in another collinear order, 1.4 meV per spin below this order. That gain is 51.7% of the cooled state's energy. In that state the Ce–Pu pairs at 4.14 Å that are opposed in this order have a mean cosine of +1.00, and the Ce–Ce pairs at 7.18 Å that are opposed in this order have a mean cosine of +1.00.", "In a classical Monte Carlo (UppASD) the cooled state orders at 13 K, against 22 K in mean field. That state isn't the collinear order that was calculated. Couplings from small turns may not hold so far from the calculated order, so they suggest only that turning some spins would lower it. In one direction its order has next to no stiffness, since its layers or chains are hardly coupled or since couplings cancel, and a lone layer or chain of such spins never quite orders. So the Monte Carlo's figure is only an estimate: the temperature at which the order spreads across the finite sample that was simulated, or across one of its layers. Whether and where the real crystal orders would depend on its anisotropy and on quantum fluctuations, which are left out. The Curie–Weiss temperature is +10 K for these classical spins.", "In our tests this response put near neighbours' couplings up to about 4 meV too far in favour of the order that it started from. With couplings as weak as these, that can decide whether the order is stable, and raise its temperature and its magnons' energies and speeds.", "With the same couplings, quantum spins that all had one S would have mean-field and Curie–Weiss temperatures (S + 1)/S times as large as these classical ones. But the model's moments differ in size, and if the real spins do too, no such factor holds.", "The remaining notes are on the crystal's structure and ground state.", "The ground state's moments on plutonium are the spins alone, without the orbital moments that spin–orbit coupling brings. The real moments on plutonium, and their order, may be quite different, or they may vanish."]}, "run_times": {"this_property": ["r²SCAN single point (24 atoms, 32 k-points, spin-polarised, light settings): 45 s on 16 vCPUs (Intel Xeon).", "r²SCAN single point with exchange couplings (24 atoms, 48 k-points, spin-polarised): 15 min on 32 vCPUs (Intel Xeon).", "UppASD, classical Heisenberg Monte Carlo temperature scan with the model's ground state (6 spins and 306 couplings per cell, supercells of some thousands of spins): 29 s on 16 vCPUs (Intel Xeon).", "Together these used 8.1 vCPU-hours."]}}